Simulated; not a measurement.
{"formula": "TmFeO3", "space_group": "Pnma", "property": "relaxed structure and ground state", "method": {"name": "r²SCAN0", "program": "our DFT code", "in_general": "The crystal is relaxed with density functional theory in our DFT code, a plane-wave PAW code, using r²SCAN0, a hybrid of r²SCAN with a quarter of exact exchange, with spin. DFT starts from a learned potential's guess (PET-MAD or PET-OMat) where that lies near the starting structure, and from the starting structure too where the guess goes far. A few collinear magnetic orders are tried wherever a moment survives, and the relaxation keeps the starting symmetry unless such an order lowers it. All this is at 0 K, for perfectly ordered crystals, without zero-point energy, spin–orbit coupling, a Hubbard U or long-range dispersion forces. Here r²SCAN relaxes each crystal first and searches its magnetic orders. r²SCAN0 then relaxes it again on a coarser k-mesh, and its energy is corrected to the usual mesh by the change that r²SCAN shows between the two. In HSE06, where we tested it, that leaves an error of about 2 meV per atom in an insulator, and up to 20 in a metal. Where both functionals give a crystal no moments and a gap of over 0.15 eV, and r²SCAN shows that the coarser mesh displaces its structure, that is corrected in the same way.", "caveats": ["Holding 4f in the core can leave false steps in formation energy against La and Lu, which keep it in the valence. We haven't measured them in r²SCAN0. A frozen 4f shell overstates the lanthanides' contraction. In our r²SCAN tests against measured cells, insulators' volumes were typically 2% too large with Pr or Nd and 1 to 2% too small with Dy to Tm, against 0.5% too large with Y, La or Lu.", "Our PAW files hold the 4f electrons of Tm in the core, as those of a trivalent ion, so its 4f moments and levels are left out unless a method treats that shell by name."]}, "notes": ["Tm is calculated as trivalent, with its 4f electrons held in the core, so their moment and levels are left out. Its PAW file is pslibrary's, regenerated by Quantum ESPRESSO 7.5's atomic code with an added f projector that was set by agreement with VASP.", "Holding 4f in the core can leave false steps in formation energy against La and Lu, which keep it in the valence. We haven't measured them in r²SCAN0. A frozen 4f shell overstates the lanthanides' contraction. In our r²SCAN tests against measured cells, insulators' volumes were typically 2% too large with Pr or Nd and 1 to 2% too small with Dy to Tm, against 0.5% too large with Y, La or Lu."], "structure": {"cell": {"a": 5.52, "b": 7.526, "c": 5.183}, "sites": [["Tm", "4c", 0.0713, 0.25, 0.479], ["Fe", "4a", 0, 0, 0], ["O", "4c", 0.4541, 0.25, 0.6205], ["O", "8d", 0.1937, 0.5617, 0.6906]], "relaxed_in": "r²SCAN0", "starting_structure": "a measured one from the Crystallography Open Database", "before_relaxation": {"space_group": "Pnma", "cell": {"a": 5.576, "b": 7.584, "c": 5.251}, "sites": [["Tm", "4c", 0.0691, 0.25, 0.481], ["Fe", "4a", 0, 0, 0], ["O", "4c", 0.4559, 0.25, 0.6148], ["O", "8d", 0.1943, 0.5587, 0.6907]]}}, "values": {"volume_Å3_per_atom": 10.76, "density_g_per_cm3": 8.42, "formation_energy_eV_per_atom": -3.083, "band_gap_eV": 5.17, "least_direct_gap_eV": 5.17, "magnetic_order_without_4f_moments": "antiferromagnetic", "net_spin_moment_without_4f_moments_μB_per_formula_unit": 0.0, "largest_atomic_spin_moment_without_4f_moments_μB": 4.05}, "measured": ["Measured at an unlisted temperature: a = 5.576 Å, b = 7.584 Å and c = 5.251 Å (Marezio et al., Acta Crystallographica B 26, 2008, 1970; COD 2107088). The relaxed volume is 3.0% smaller. In the measured cell, the relaxed fractional coordinates put every atom within 0.04 Å of its measured place."], "notes_on_the_results": {"notes": ["Relaxed TmFeO₃: space group Pnma, 20 atoms in the primitive cell, 10.76 Å³ per atom, 8.42 g/cm³", "Neighbours: Tm has 8 O at 2.17 to 2.68 Å [1 more O at 3.17 Å]. Fe has 6 O (2 at 1.98, 2 at 2.00 and 2 at 2.01 Å) [FeO₆ octahedron]. O1 has 2 Fe at 2.00 Å and 2 Tm at 2.17 and 2.24 Å. O2 has 2 Fe at 1.98 and 2.01 Å (143° apart) and 3 Tm (1 at 2.22, 1 at 2.43 and 1 at 2.68 Å). The shortest Tm–Fe distance is 3.03 Å, Tm–Tm 3.64 Å and Fe–Fe 3.76 Å.", "Formation energy: −3.083 eV per atom, from hcp Tm (space group P6_3/mmc, with weak ferromagnetic 5d moments in r²SCAN0), ferromagnetic bcc Fe (space group Im-3m) and O₂ molecules.", "Magnetism: antiferromagnetic, with no net moment. Spins are opposed in all of the Fe–Fe pairs at 3.76 Å and in all at 3.79 Å. The spins form alternating (110) layers, 2.2 Å apart. The pairs that O bridges at over 140° are Fe–O–Fe at 3.76 Å (141°) and 3.79 Å (143°), all opposed. The moments within atomic spheres, whose radii are about 0.4 of each atom's shortest bond and so grow with it, are Fe ±4.05 μB. Tm's 4f moment is left out, since its 4f electrons are held in the core. r²SCAN searched the magnetic orders from 18 collinear starts, and its best with opposed spins was then relaxed in r²SCAN0, as were parallel spins. In r²SCAN0 it lies 156 meV per Fe below them. In r²SCAN itself, the best order with opposed spins lies 278 meV per Fe below parallel spins.", "r²SCAN had relaxed the crystal to 10.88 Å³ per atom.", "Band gap (r²SCAN0): 5.17 eV, direct, at the zone-boundary point k = (0, 0.5, 0.5). On this structure r²SCAN's gap is 1.63 eV, and direct. Here k is in the reciprocal axes of the conventional cell."]}, "run_times": {"this_calculation": ["Our DFT code, r²SCAN single point, 7 runs (20 atoms): from 12 s (72 k-points, light settings) to 27 s (64 k-points, spin-polarised, light settings) on 4 vCPUs, summing to 2.0 min.", "Our DFT code, r²SCAN single point, 22 runs (spin-polarised): from 5 s (20 atoms, 72 k-points, light settings) to 69 s (40 atoms, 32 k-points, light settings) on 16 vCPUs, summing to 7.8 min.", "Our DFT code, r²SCAN relaxation, 2 runs (20 atoms, spin-polarised): 11 s (54 k-points, 7 steps) and 16 s (90 k-points, 5 steps) on 16 vCPUs (AMD EPYC).", "Our DFT code, r²SCAN0 single point, 4 runs (20 atoms, 24 k-points, spin-polarised): 1.9 to 2.3 min each on 16 vCPUs, summing to 8.8 min.", "Our DFT code, PBEsol+U single point, 2 runs (20 atoms, 18 k-points, spin-polarised): 14 to 15 s each on 4 vCPUs (Intel Xeon).", "Our DFT code, r²SCAN0 relaxation, 2 runs (20 atoms, 24 k-points, spin-polarised): 6.7 min (6 steps) and 9.3 min (5 steps) on 16 vCPUs (AMD EPYC).", "Our DFT code, r²SCAN single point with band energies, 2 runs (20 atoms, 200 k-points, spin-polarised): 11 s (bands at 5 k-points) and 51 s (bands at 101 k-points) on 16 vCPUs.", "Our DFT code, r²SCAN0 single point with band energies (20 atoms, 32 k-points, bands at 1 k-point, spin-polarised): 1.7 min on 16 vCPUs (AMD EPYC).", "Together these used 9.7 vCPU-hours."]}}